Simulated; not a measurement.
{"formula": "HgAlICl4", "space_group": "C2/m", "property": "Bader charges", "method": {"name": "r²SCAN+rVV10, with Bader's analysis of the density", "program": "our DFT code", "known_error": "In our tests on over 100 crystals, our DFT code's and VASP's mean charges of an element differed by 0.01 e in the median, and by about 0.3 e at most, in perchlorates, where our DFT code's match a calculation with all the electrons."}, "notes": ["Sites are numbered by element in the order of the structure's list, and are given only where an element's atoms differ by 0.05 e or more.", "A Bader charge is not an oxidation state: in a salt it's usually smaller, and in an alloy it also counts how the atoms share the space.", "Our own script averages the atoms' charges, and gives any maximum of the density on a bond between two like atoms of a non-metal or metalloid to those atoms.", "The values leave out spin–orbit coupling.", "The remaining notes are on the crystal's structure and ground state.", "The gap of a halide in r²SCAN+rVV10 is typically 25 to 35% too narrow, by our tests.", "With spin–orbit coupling a gap in r²SCAN+rVV10 is usually too narrow, so it needn't be nearer the real one than the gap without."], "structure": {"cell": {"a": 10.247, "b": 10.26, "c": 9.717, "beta": 98.84}, "sites": [["Hg", "4i", 0.1835, 0, 0.0216], ["Al", "4i", 0.3805, 0, 0.7643], ["I", "4i", 0.032, 0, 0.2236], ["Cl", "4i", 0.2482, 0, 0.5767], ["Cl", "4i", 0.4168, 0, 0.2583], ["Cl", "8j", 0.1648, 0.3373, 0.1039]], "relaxed_in": "r²SCAN+rVV10", "starting_structure": "a calculated one from the Alexandria database"}, "values": {"mean_charges_e": {"Hg": 0.69, "Al": 2.46, "I": -0.08, "Cl": -0.77}, "charges_of_unlike_sites_e": {"Cl1": -0.82, "Cl2": -0.79, "Cl3": -0.73}, "mean_basin_volumes_Å3": {"Hg": 23.7, "Al": 4.6, "I": 45.9, "Cl": 33.9}}, "ground_state": {"method": "r²SCAN+rVV10", "program": "our DFT code", "energy_above_hull_meV_per_atom": 64, "magnetic_order": "none"}, "notes_on_the_results": {"notes": ["The basins leave out 17% of the cell, where the density is under 0.001 electrons per bohr³."]}, "run_times": {"this_property": ["Our DFT code, r²SCAN+rVV10 single point with Bader charges (14 atoms, 75 k-points): 7 s on 16 vCPUs (AMD EPYC)."]}}